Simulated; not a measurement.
{"material": "amorphous Si₅₄B₄₆ oxynitride with 10% N", "nominal_atomic_percent": {"B": 17.13, "N": 6.28, "O": 56.49, "Si": 20.11}, "how_its_cells_were_made": "The learned potential PET-MAD-S 1.6 cooled 6 melts of about 99 atoms (starting temperature 4200 to 4400 K) at 120 K/ps, with its pressure corrected to DFT's, to 45% of their starting temperature, and then to 300 K in a few ps. VASP, in r²SCAN+rVV10 without spin, then relaxed each glass's atoms and volume at 0 K. Springs kept the hot anions from pairing. So fast a quench leaves more disorder than a real glass has, and the composition may really crystallise or unmix.", "caution": "Some of these results are doubtful; see the notes after them.", "cell": "Number 1 of 6. One cell's values scatter about the glass's.", "atoms_in_the_cell": {"B": 16, "N": 6, "O": 55, "Si": 20}, "structure": {"method": "A learned potential's quench, last relaxed in r²SCAN+rVV10 by our DFT code.", "cubic_cell_side_angstrom": 11.048, "positions_angstrom": {"B": [[10.78, 10.98, 5.9], [1.12, 6.46, 6.43], [10.63, 2.81, 2.94], [5.12, 5.69, 1.48], [4.1, 4.47, 8.87], [2.22, 2.91, 11.03], [3.77, 8.2, 4.13], [6.79, 1.23, 0.15], [2.5, 4.34, 6.95], [6.82, 2.18, 7.79], [5.5, 8.47, 8.97], [3.32, 5.79, 10.84], [1.02, 2.26, 6.25], [9.8, 8.35, 10.31], [10.03, 10.3, 8.41], [2.02, 8.18, 7.96]], "N": [[6.11, 1.3, 7.22], [7.56, 3.11, 8.5], [9.91, 8.95, 8.91], [10.52, 10.12, 7.01], [2.96, 8.5, 3.2], [1.7, 3.33, 6.43]], "O": [[2.36, 2.0, 0.96], [3.43, 1.01, 7.73], [7.47, 3.68, 3.97], [5.91, 4.9, 2.27], [3.38, 5.46, 9.51], [0.39, 1.72, 2.79], [4.68, 9.46, 0.58], [10.48, 2.31, 10.72], [1.37, 3.98, 0.11], [10.27, 2.89, 8.2], [0.03, 7.7, 10.68], [4.19, 1.37, 5.29], [4.15, 5.15, 0.7], [3.17, 0.05, 10.13], [5.4, 2.27, 2.98], [9.49, 9.44, 0.16], [4.55, 7.89, 5.15], [2.16, 8.39, 9.25], [5.2, 9.8, 9.1], [7.13, 8.91, 1.14], [5.58, 0.77, 10.75], [2.41, 0.0, 2.57], [10.43, 3.69, 1.93], [10.02, 3.05, 4.13], [2.46, 6.73, 0.22], [0.34, 1.18, 6.07], [8.78, 7.29, 10.29], [9.43, 7.47, 6.45], [5.85, 7.72, 10.05], [2.12, 5.71, 6.87], [5.22, 3.92, 9.42], [7.76, 0.42, 0.65], [4.77, 10.2, 6.34], [10.45, 10.63, 4.64], [1.99, 9.21, 0.68], [2.85, 2.67, 9.83], [8.81, 3.82, 6.25], [0.41, 6.4, 5.3], [1.06, 1.1, 8.92], [10.02, 4.98, 10.82], [0.8, 7.58, 7.37], [2.87, 8.53, 6.99], [9.13, 5.63, 4.43], [2.74, 2.49, 3.48], [7.41, 5.06, 10.4], [5.37, 7.03, 1.49], [3.69, 4.11, 7.61], [8.92, 10.2, 2.59], [9.74, 8.11, 3.98], [0.43, 9.37, 2.64], [9.67, 0.42, 9.01], [4.8, 3.95, 4.54], [9.14, 5.3, 8.44], [5.36, 7.92, 7.71], [6.98, 2.59, 0.03]], "Si": [[4.66, 0.73, 6.69], [5.79, 8.26, 0.57], [10.64, 1.69, 9.23], [4.45, 8.67, 6.6], [8.86, 4.05, 4.66], [10.14, 9.59, 3.44], [6.72, 3.69, 9.92], [1.57, 8.0, 10.77], [5.98, 3.77, 3.39], [8.98, 3.81, 7.83], [1.96, 1.53, 2.45], [8.33, 10.0, 1.08], [10.31, 8.45, 7.37], [10.82, 3.75, 0.36], [8.85, 5.75, 10.01], [2.67, 1.21, 9.12], [4.64, 10.56, 10.45], [4.21, 2.46, 4.14], [9.91, 6.9, 4.99], [2.0, 9.5, 2.28]]}}, "density": {"method": "The volume that VASP's r²SCAN+rVV10 gave after the learned potential's quench.", "known_error": "It was 4% from the measured density (root mean square) in 45 oxide glasses and dense films.", "g_per_cm3": 2.09}, "thermal_conductivity": {"method": "Calculated by the harmonic theory of Allen and Feldman, in r²SCAN+rVV10 without spin, by our plane-wave PAW DFT code. That relaxed the cell's atoms again at its volume, to 0.003 eV/Å, and found its force constants by perturbation theory, at 500 eV and Γ. They were interpolated to 4×4×4 wavevectors, with the long-ranged forces of the Born charges. A mode's diffusivity sums its couplings to the others by the heat flux, and we gave that sum's delta function a Gaussian's standard deviation of 1.7 meV, which is four spacings of the lower half of the modes. The modes have Bose–Einstein statistics, and the structure is frozen at every temperature. Anharmonicity, the long free paths of sound waves, any electrons' heat and a film's interfaces are left out.", "known_error": "It usually reads low, and it failed its check on films. For about 55 bulk oxide glasses at room temperature, it gave a median 0.8 of the measured value, and 0.65 to 1.1 for eight in ten. About a quarter of those were measured as diffusivities, which we multiplied by our own heat capacities. For 19 oxide and nitride films the median was 0.8 too, but that range was 0.5 to 1.6, and it predicted the changes between one laboratory's films no better than assuming none. In–Zn and In–Ga–Zn oxides read 0.45 to 0.75, and no oxide of Hf or Zr could be checked. Other temperatures are nearly unchecked, and the cold values can be much lower still, as Si₃N₄'s was at 100 K.", "at_300_k_w_per_m_k": 0.811, "along_x_y_and_z_at_300_k_w_per_m_k": [0.763, 0.835, 0.836], "by_temperature_w_per_m_k": {"100 K": 0.399, "150 K": 0.552, "200 K": 0.663, "250 K": 0.747, "300 K": 0.811, "400 K": 0.903, "500 K": 0.962, "600 K": 1.0}}, "dielectric_response": {"method": "Perturbation theory in r²SCAN+rVV10 by our DFT code, on a shifted 2×2×2 mesh, with the ions' part from the harmonic modes at Γ. One soft mode can dominate that part in a cell.", "known_error": "These weren't themselves checked against measurements. In 356 oxide cells both constants were a median 2% above those of a method in VASP, whose static constant erred by about 25% against measured oxides. That one was 1.6 to 1.8 times too high for five of nine films with much La or Zr, and only 0.4 to 0.6 of the four highest measured constants, those of Nb₂O₅, SrTa₂O₆, LaLuO₃ and a bismuth borate.", "electronic_dielectric_constant": 2.26, "static_dielectric_constant": 3.86, "mean_born_charges_e": {"B": 2.18, "N": -1.79, "O": -1.62, "Si": 3.26}}, "notes_on_the_results": {"caution": ["In this cell, as last relaxed in r²SCAN+rVV10 by our DFT code, boron has only two neighbours within 2 Å at 3 of 16 sites. The learned potential's fast quench often leaves such atoms, which a real glass needn't have. In r²SCAN+rVV10, cells with them typically have a harmonic mode at 1,800 to 2,100 cm⁻¹, which cells without them lack."]}, "run_times": ["r²SCAN+rVV10 relaxation, perturbation theory with a field and Allen–Feldman sums in our DFT code (97 atoms): 409 s on 16 vCPUs (AMD EPYC)."]}